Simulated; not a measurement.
{"formula": "Y8Sn3AsTe4", "space_group": "R-3m", "property": "Bader charges", "method": {"name": "r²SCAN+rVV10, with Bader's analysis of the density", "program": "our DFT code", "known_error": "In our tests on over 100 crystals, our DFT code's and VASP's mean charges of an element differed by 0.01 e in the median, and by about 0.3 e at most, in perchlorates, where our DFT code's match a calculation with all the electrons."}, "notes": ["A Bader charge is not an oxidation state: in a salt it's usually smaller, and in an alloy it also counts how the atoms share the space.", "Our own script averages the atoms' charges, and gives any maximum of the density on a bond between two like atoms of a non-metal or metalloid to those atoms.", "Electrons between the atoms, as in an electride, count as an atom's unless the density has a maximum there.", "The values leave out spin–orbit coupling."], "values": {"mean_charges_e": {"Y": 1.71, "Sn": -1.98, "As": -1.93, "Te": -1.44}, "mean_basin_volumes_Å3": {"Y": 17.1, "Sn": 41.5, "As": 36.4, "Te": 41.9}}, "structure": {"cell": {"a": 8.675, "c": 21.402}, "sites": [["Y", "6c", 0, 0, 0.2456], ["Y", "18h", 0.1637, 0.8363, 0.5764], ["Sn", "9d", 0.5, 0, 0.5], ["As", "3b", 0, 0, 0.5], ["Te", "3a", 0, 0, 0], ["Te", "9e", 0.5, 0, 0]], "relaxed_in": "r²SCAN+rVV10", "starting_structure": "a calculated one from the Alexandria database"}, "ground_state": {"method": "r²SCAN+rVV10", "program": "our DFT code", "energy_above_hull_meV_per_atom": 11, "magnetic_order": "none"}, "run_times": {"this_property": ["Our DFT code, r²SCAN+rVV10 single point with Bader charges (16 atoms, 8×8×8 k-mesh): 24 s on 16 vCPUs (AMD EPYC)."]}}